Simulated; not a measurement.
{"formula": "PdAu4In2", "space_group": "Cmmm", "property": "surface energy and work function", "of": {"face": "(0 1 0)", "termination": "half a plane of PdIn2, with 4 Au at 2.17 Å beneath it as cut"}, "method": {"name": "r²SCAN on a slab", "program": "dft", "known_error": "In our r²SCAN tests, work functions were 0.2 eV too low on average and up to 0.7 (37 faces of 16 crystals), and five elements' mean surface energies within 21% of measurement; compounds' are untested."}, "notes": ["The surface stress is rough: in our test on one face of a metal, it went from 0.8 to 1.9 N/m with the mesh and the thickness.", "The cut leaves half of one plane on each side, and a face that ends in a whole plane can have very different values.", "The cut breaks 25.7 Au–In (2.82 to 2.99 Å), 12.8 Pd–Au (2.91 to 2.98 Å) and 3.2 In–In (3.65 Å) bonds per nm², for the two new faces together.", "The slab is bare and stoichiometric. A learned potential (PET-OMat) chose its cut and starting positions, from which r²SCAN relaxed it. A reconstruction may have been missed, and no other thickness was tried.", "The values leave out spin–orbit coupling."], "values": {"surface_energy_J_per_m2": 0.86, "work_function_eV": 4.39, "tensile_surface_stress_averaged_over_directions_N_per_m": 0.6, "outer_atoms_move_out_from_slab_middle_A": {"Pd": -0.3, "In": -0.1}}, "structure": {"cell": {"a": 7.721, "b": 8.688, "c": 4.032}, "sites": [["Pd", "2a", 0, 0, 0], ["Au", "4e", 0.25, 0.25, 0], ["Au", "4j", 0, 0.2531, 0.5], ["In", "4h", 0.2633, 0, 0.5]], "relaxed_in": "r²SCAN", "starting_structure": "a calculated one from the Alexandria database", "slab": {"atoms": 56, "thickness_A": 17.4, "surface_cell": {"a": 4.03, "b": 15.44, "gamma": 90.0}}}, "ground_state": {"method": "r²SCAN", "program": "dft", "energy_above_hull_meV_per_atom": 19, "magnetic_order": "none"}, "notes_on_the_results": {"notes": ["Another cut of this face gives 0.88 J/m², as the mean of its two sides."]}, "run_times": {"this_property": ["The learned potential PET-OMat, first guess at the structure, which DFT may not use (7 atoms): 10 s on 4 vCPUs (AMD EPYC).", "The learned potential PET-OMat, screening and relaxations of candidate slabs, 3 runs (at most 112 atoms): from 37 s (1 face) to 2.5 min (12 faces) on 16 vCPUs, summing to 4.0 min.", "r²SCAN relaxation in a fixed cell, 5 runs (cell with vacuum): from 43 s (21 atoms, 63 k-points, 5 steps) to 1.8 min (28 atoms, 45 k-points, 5 steps) on 16 vCPUs, summing to 6.3 min.", "r²SCAN single point, 10 runs: from 17 s (7 atoms, 1,470 k-points) to 91 s (56 atoms, 56 k-points, cell with vacuum) on 16 vCPUs (AMD EPYC), summing to 7.3 min.", "Together these used 4.7 vCPU-hours.", "These runs were for 5 cuts of its faces together."]}}